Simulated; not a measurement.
{"formula": "CuScSeS", "space_group": "C2/m", "property": "Seebeck coefficient against doping and temperature", "of": {"carriers": "holes"}, "method": {"name": "Boltzmann equation at a constant relaxation time, on r²SCAN's bands with spin–orbit coupling", "program": "The DFT code and BoltzTraP2 26.3.1", "known_error": "In our tests on 18 doped crystals with gaps under 1 eV in r²SCAN, it missed 76 measured coefficients by 24 μV/K in the median, and nine in ten by under 100."}, "notes": ["BoltzTraP2 interpolated the bands from 451 k-points that symmetry leaves distinct, and misses further points near the edges by about 1 meV.", "Each mass is that of one parabolic band with as many holes and the same conductivity or Seebeck coefficient. Those are of the holes alone, and count the undoped crystal's own among them.", "The values without an axis are for grains of all orientations side by side. In so low a symmetry the axes are the conductivity's principal ones, which are found anew at each doping and temperature.", "While one sign of carrier conducts, the coefficient depends on how the relaxation time changes with energy, and not on its length. The second set of values has scattering in proportion to the density of states, which in doped crystals missed measurements by more, nearly always falling short, and sometimes had the wrong sign.", "Doping only moves the Fermi level in the static crystal's bands, which is crude at 10²¹ per cm³. Phonon drag and polarons are left out, and whether the crystal can be so doped or so heated isn't calculated.", "The remaining notes are on the crystal's structure and ground state.", "r²SCAN puts Cu's and Ag's filled d levels too high, so such a compound's gap is typically 0.6 to 1.1 eV too narrow, and can close."], "caution": "Some of these results are doubtful; see the notes after them.", "structure": {"cell": {"a": 13.948, "b": 3.779, "c": 6.601, "beta": 115.74}, "sites": [["Cu", "4i", 0.0648, 0, 0.3909], ["Sc", "4i", 0.2534, 0, 0.2649], ["Se", "4i", 0.1269, 0, 0.8069], ["S", "4i", 0.3655, 0, 0.6914]], "relaxed_in": "r²SCAN", "starting_structure": "a calculated one, made by putting other elements into a structure from the Materials Project or the Crystallography Open Database and relaxing it with the learned potential PET-OMat"}, "values": {"net_doping_per_cm3": [1e+18, 1e+19, 1e+20, 1e+21], "seebeck_coefficient_microvolt_per_K": {"300 K": [403, 215, 91, 61], "600 K": [542, 349, 192, 107], "900 K": [511, 451, 274, 142]}, "seebeck_coefficient_with_scattering_by_density_of_states_microvolt_per_K": {"300 K": [335, 149, 13, 28], "600 K": [435, 241, 72, 36], "900 K": [476, 315, 135, 49]}, "seebeck_coefficient_by_axis_microvolt_per_K": {"best conducting": {"300 K": [396, 206, 72, 62], "600 K": [517, 323, 165, 105], "900 K": [511, 424, 250, 141]}, "second": {"300 K": [408, 220, 98, 60], "600 K": [546, 353, 192, 110], "900 K": [424, 454, 304, 147]}, "third": {"300 K": [422, 238, 131, 60], "600 K": [602, 409, 245, 105], "900 K": [613, 494, 280, 139]}}, "conductivity_over_relaxation_time_1e18_per_ohm_m_s": {"300 K": [0.06, 0.58, 4.3, 29], "600 K": [0.045, 0.44, 3.8, 29], "900 K": [0.045, 0.36, 3.3, 28]}, "conductivity_over_relaxation_time_by_axis_1e18_per_ohm_m_s": {"best conducting": {"300 K": [0.11, 1.0, 6.7, 33], "600 K": [0.071, 0.69, 5.3, 32], "900 K": [0.062, 0.49, 4.4, 31]}, "second": {"300 K": [0.048, 0.46, 3.8, 32], "600 K": [0.037, 0.37, 3.2, 31], "900 K": [0.04, 0.3, 2.9, 29]}, "third": {"300 K": [0.026, 0.25, 2.5, 23], "600 K": [0.027, 0.27, 2.8, 23], "900 K": [0.034, 0.28, 2.8, 22]}}, "undoped_seebeck_coefficient_microvolt_per_K": {"600 K": 220, "900 K": 120}, "undoped_seebeck_coefficient_with_scattering_by_density_of_states_microvolt_per_K": {"600 K": 714, "900 K": 435}, "undoped_seebeck_coefficient_by_axis_microvolt_per_K": {"best conducting": {"600 K": 395, "900 K": 186}, "second": {"600 K": -106, "900 K": -111}, "third": {"600 K": 447, "900 K": 389}}, "undoped_conductivity_over_relaxation_time_1e18_per_ohm_m_s": {"600 K": 0.0006, "900 K": 0.026}, "undoped_conductivity_over_relaxation_time_by_axis_1e18_per_ohm_m_s": {"best conducting": {"600 K": 0.00083, "900 K": 0.032}, "second": {"600 K": 0.00066, "900 K": 0.028}, "third": {"600 K": 0.00032, "900 K": 0.016}}, "undoped_carriers_of_each_sign_per_cm3": {"600 K": 8600000000000000.0, "900 K": 4.3e+17}, "fermi_level_below_the_valence_band_top_eV": {"300 K": [-0.06, 0.01, 0.12, 0.31], "600 K": [-0.18, -0.06, 0.08, 0.3], "900 K": [-0.34, -0.17, 0.02, 0.27]}, "conductivity_mass_in_electron_masses": {"300 K": [0.47, 0.49, 0.65, 0.97], "600 K": [0.63, 0.64, 0.75, 0.98], "900 K": [0.78, 0.79, 0.84, 1.0]}, "seebeck_mass_in_electron_masses": {"300 K": [0.49, 0.51, 0.69, 2.1], "600 K": [0.73, 0.75, 0.97, 1.9], "900 K": [1.1, 1.1, 1.3, 1.9]}, "highest_power_factor_over_relaxation_time_1e10_W_per_m_K2_s": {"300 K": 11, "600 K": 33, "900 K": 56}, "doping_at_that_power_factor_per_cm3": {"300 K": 1e+21, "600 K": 1e+21, "900 K": 1e+21}, "seebeck_coefficient_at_that_power_factor_microvolt_per_K": {"300 K": 61, "600 K": 107, "900 K": 142}, "with_a_coefficient_of_at_least_100_microvolt_per_K": {"highest_power_factor_over_relaxation_time_1e10_W_per_m_K2_s": {"300 K": 3.4}, "doping_at_that_power_factor_per_cm3": {"300 K": 7e+19}, "seebeck_coefficient_at_that_power_factor_microvolt_per_K": {"300 K": 101}}, "gap_of_these_bands_eV": 0.98}, "ground_state": {"method": "r²SCAN", "program": "dft", "energy_above_hull_meV_per_atom": 1, "magnetic_order": "none"}, "notes_on_the_results": {"notes": ["The undoped crystal's own electrons and holes change the coefficient by 10 μV/K or more up to 10¹⁸ per cm³ at 900 K, and the second set's often at heavier doping and lower temperature too. Those values hang on the gap, and on giving electrons and holes the same relaxation time. r²SCAN usually makes a gap too narrow. HSE06 gives these bands a gap of 1.63 eV.", "The bands have a gap of 0.98 eV, against a gap of 1.01 eV without spin–orbit coupling.", "Within 0.3 eV of their top, the valence bands have maxima at Γ (one valley), at Γ (one valley, 0.13 eV lower) and at Γ (one valley, 0.26 eV lower).", "The undoped values hang on the gap, and the coefficient above all on the assumption that electrons and holes have the same relaxation time. At 600 K they hold only for a perfect crystal, since a real one's defects can outnumber so few carriers. At 600 K the coefficient can be tens of μV/K off, since the sums count no state over 18 kT from the Fermi level. At 300 K the gap is too wide for the sums to give them.", "The highest power factor is sought among the dopings of 10¹⁷ to 10²¹ per cm³ that give the coefficient the carriers' own sign, and leave the Fermi level within 0.5 eV of the gap. At 300, 600 and 900 K it is still rising at one of those limits. At 300 K its coefficient is under 100 μV/K in size, so the carriers' own conduction of heat would leave a poor thermoelectric."]}, "run_times": {"this_property": ["r²SCAN+SOC single point with band energies, 3 runs (8 atoms, 60 k-points): from 16 s (bands at 72 k-points) to 32 s (bands at 232 k-points) on 16 vCPUs (AMD EPYC), summing to 79 s.", "BoltzTraP2, band interpolation and Boltzmann transport (8 atoms, 9 bands, 451 irreducible k-points): 8 s on 4 vCPUs (Intel Xeon).", "BoltzTraP2, band interpolation and search for valleys (8 atoms, 9 bands, 451 irreducible k-points): 6 s on 4 vCPUs (Intel Xeon).", "Together these used 22 vCPU-minutes."]}}